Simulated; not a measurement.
{"formula": "CaMgNi4", "space_group": "F-43m", "property": "surface energy and work function", "of": {"face": "(1 1 1)", "terminations": ["Ca, with 3 Ni at 1.51 Å beneath it as cut", "Ni, with Mg at 0.49 Å beneath it as cut"]}, "method": {"name": "r²SCAN on a slab", "program": "dft", "known_error": "In our r²SCAN tests on four faces of Fe and Ni, work functions were 0.25 to 1.0 eV too low, and Fe's mean surface energy matched measurement; other magnets' are untested."}, "notes": ["The slab was started in the crystal's magnetic order, and no other was tried at the face.", "The surface stress is rough: in our test on one face of a metal, it went from 0.8 to 1.9 N/m with the mesh and the thickness.", "The moments are sizes, for each element's outermost atoms, however deep those lie. Each is within a sphere whose radius is about 0.4 of its atom's shortest bond, so a change in that bond at the face changes the value by that alone.", "The cut breaks 28.7 Ca–Ni (2.88 Å), 14.4 Ca–Mg (3.01 Å), 14.4 Mg–Ni (2.88 Å) and 14.4 Ni–Ni (2.47 Å) bonds per nm², for the two new faces together.", "The slab's two sides differ, so its energy and stress are their means, and any pair of numbers is in the order of the terminations.", "The slab is bare and stoichiometric. A learned potential (PET-OMat) chose its cut and starting positions, from which r²SCAN relaxed it, with its middle held. A reconstruction may have been missed, and no other thickness was tried."], "caution": "The crystal's structure or ground state is in some doubt; see the notes after the results.", "structure": {"cell": {"a": 6.946}, "sites": [["Ca", "4a", 0, 0, 0], ["Mg", "4c", 0.25, 0.25, 0.25], ["Ni", "16e", 0.6242, 0.6242, 0.6242]], "relaxed_in": "r²SCAN", "starting_structure": "a calculated one from the Materials Project", "slab": {"atoms": 18, "thickness_A": 12.0, "surface_cell": {"a": 4.91, "b": 4.91, "gamma": 120.0}}}, "values": {"mean_surface_energy_J_per_m2": 1.52, "work_function_eV": [2.18, 3.64], "mean_tensile_surface_stress_averaged_over_directions_N_per_m": 2.6, "outer_atoms_move_out_from_slab_middle_A": [{"Ca": 0.11}, {"Ni": -0.17}], "moment_within_spheres_of_topmost_atoms_μB": [{"Ni": 0.43}, {"Ni": 0.64}], "their_moment_within_spheres_in_the_crystal_μB": [{"Ni": 0.39}, {"Ni": 0.39}]}, "ground_state": {"method": "r²SCAN", "program": "dft", "energy_above_hull_meV_per_atom": 7, "magnetic_order": "ferromagnetic"}, "notes_on_the_results": {"notes": ["Another cut of this face gives 1.51 J/m², as the mean of its two sides.", "The remaining notes are on the crystal's structure and ground state.", "DFT often gives a metal weak moments that the real one lacks, so this one's may not be real."]}, "run_times": {"this_property": ["The learned potential PET-OMat, first guess at the structure, which DFT may not use (6 atoms): 14 s on 4 vCPUs (Intel Xeon).", "The learned potential PET-OMat, screening and relaxations of candidate slabs, 3 runs (at most 96 atoms): from 33 s (1 face) to 1.9 min (7 faces) on 16 vCPUs, summing to 3.1 min.", "r²SCAN relaxation in a fixed cell, 7 runs (spin-polarised, cell with vacuum, 4 steps): from 29 s (18 atoms, 64 k-points) to 4.1 min (36 atoms, 40 k-points) on 16 vCPUs (AMD EPYC), summing to 18 min.", "r²SCAN single point, 11 runs (spin-polarised): from 52 s (18 atoms, 121 k-points, cell with vacuum) to 5.0 min (36 atoms, 66 k-points, cell with vacuum) on 16 vCPUs (AMD EPYC), summing to 29 min.", "r²SCAN single point, 2 runs (6 atoms, spin-polarised): 2.6 min (2,057 k-points) and 2.8 min (2,299 k-points) on 4 vCPUs (AMD EPYC).", "Together these used 14 vCPU-hours.", "These runs were for 7 cuts of its faces together."]}}